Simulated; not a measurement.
{"formula": "LiNO3", "space_group": "R-3c", "property": "surface energy and band edges", "of": {"face": "(0 0 0 1)", "termination": "half a plane of Li, with NO3 at 1.25 Å beneath it as cut"}, "method": {"name": "r²SCAN on a slab, with HSE06 for the band edges that are marked so", "program": "dft", "known_error": "In our tests on ten faces, ionisation energies were on average 0.4 eV off in HSE06 and 0.8 in r²SCAN, and up to 1.1 and 1.7 too low (MgO), and seven faces' affinities 0.3 and 0.4 eV off on average, and up to 0.9 and 1.2; the surface energy is untested."}, "notes": ["The band edges are the crystal's own, and leave out the face's states in the gap.", "The cut leaves half of one plane on each side, and a face that ends in a whole plane can have very different values.", "The cut breaks 15.8 Li–O (2.14 Å) bonds per nm², for the two new faces together.", "The slab is bare and stoichiometric. A learned potential (PET-OMat) chose its cut and starting positions, from which r²SCAN relaxed it, with its middle held. A reconstruction may have been missed.", "The remaining notes are on the crystal's structure and ground state.", "The gap in r²SCAN is typically 20 to 30% too narrow, by our tests."], "structure": {"cell": {"a": 4.676, "c": 14.959}, "sites": [["Li", "6b", 0, 0, 0], ["N", "6a", 0, 0, 0.25], ["O", "18e", 0.2675, 0, 0.25]], "relaxed_in": "r²SCAN", "starting_structure": "a calculated one from the Materials Project", "slab": {"atoms": 100, "thickness_A": 24.9, "surface_cell": {"a": 4.68, "b": 8.1, "gamma": 90.0}}}, "values": {"surface_energy_J_per_m2": 0.36, "ionisation_energy_eV": 6.62, "electron_affinity_eV": 2.95, "ionisation_energy_hse06_eV": 7.67, "electron_affinity_hse06_eV": 2.48, "gap_at_face_eV": 3.24, "filled_surface_states_above_valence_top_eV": 0.42, "tensile_surface_stress_averaged_over_directions_N_per_m": -0.9, "outer_atoms_move_out_from_slab_middle_A": {"Li": -0.73}}, "ground_state": {"method": "r²SCAN", "program": "dft", "energy_above_hull_meV_per_atom": 0, "magnetic_order": "none"}, "run_times": {"this_property": ["The learned potential PET-OMat, first guess at the structure, which DFT may not use (10 atoms): 15 s on 4 vCPUs (AMD EPYC).", "The learned potential PET-OMat, screening and relaxations of candidate slabs, 3 runs (at most 128 atoms): from 99 s (1 face) to 6.0 min (13 faces) on 16 vCPUs, summing to 10 min.", "r²SCAN relaxation in a fixed cell (40 atoms, 12 k-points, cell with vacuum, 5 steps): 21 s on 4 vCPUs (Intel Xeon 6975P-C).", "r²SCAN relaxation in a fixed cell, 7 runs (cell with vacuum): from 18 s (60 atoms, 8 k-points, 5 steps) to 38 s (100 atoms, 8 k-points, 6 steps) on 16 vCPUs (AMD EPYC), summing to 2.9 min.", "r²SCAN single point, 6 runs: from 3 s (10 atoms, 135 k-points) to 22 s (40 atoms, 15 k-points, cell with vacuum) on 4 vCPUs, summing to 74 s.", "r²SCAN single point, 10 runs (cell with vacuum): from 9 s (60 atoms, 6 k-points) to 40 s (100 atoms, 15 k-points) on 16 vCPUs (AMD EPYC), summing to 3.1 min.", "r²SCAN single point with band energies, 4 runs (cell with vacuum): from 21 s (60 atoms, 15 k-points, bands at 22 k-points) to 61 s (100 atoms, 12 k-points, bands at 29 k-points) on 16 vCPUs (AMD EPYC), summing to 3.2 min.", "r²SCAN single point with band energies, 2 runs (10 atoms, bands at 1 k-point): 4 s (4×4×4 k-mesh) and 5 s (108 k-points) on 4 vCPUs (AMD EPYC).", "HSE06 single point with band energies (10 atoms, 4×4×4 k-mesh, bands at 3 k-points): 11 s on 16 vCPUs (AMD EPYC).", "HSE06 single point, 4 runs (6 k-points, cell with vacuum): from 23 s (40 atoms) to 54 s (60 atoms) on 16 vCPUs, summing to 2.5 min.", "Together these used 6.0 vCPU-hours.", "These runs were for 4 cuts of its faces together."]}}